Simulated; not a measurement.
{"formula": "Zr2Se3", "space_group": "C2/c", "property": "band gap", "method": {"name": "HSE06, without phonons or spin–orbit coupling", "program": "dft", "known_error": "In our tests HSE06 closed several narrow gaps, of up to 0.3 eV, and an optical one of 0.75 eV. A zero can also be false where the real crystal has a lower symmetry."}, "notes": ["The calculation keeps the crystal's symmetry, so it could miss a gap that needs orbitals or charges to order, or atoms to pair.", "The remaining notes are on the crystal's structure and ground state.", "The crystal lies 49 meV per atom above another structure of this formula, one built by analogy with a form of Hf₂Se₃, in space group Cc."], "values": {"band_gap_eV": 0.0}, "structure": {"cell": {"a": 6.598, "b": 11.388, "c": 6.534, "beta": 109.56}, "sites": [["Zr", "4e", 0, 0.2477, 0.25], ["Zr", "4e", 0, 0.9191, 0.25], ["Se", "4c", 0.25, 0.25, 0], ["Se", "8f", 0.2363, 0.4208, 0.5029]], "relaxed_in": "r²SCAN", "starting_structure": "a calculated one from the Alexandria database"}, "ground_state": {"method": "r²SCAN", "program": "dft", "energy_above_hull_meV_per_atom": 49, "band_gap_eV": 0.0, "magnetic_order": "none"}, "run_times": {"this_property": ["HSE06 single point with band energies (10 atoms, 4×4×4 k-mesh, bands at 8 k-points): 53 s on 16 vCPUs (AMD EPYC)."]}}